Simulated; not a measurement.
{"formula": "Gd3OsAl3Ge2", "space_group": "P-62m", "property": "magnetic ground state among collinear orders", "method": {"name": "r²SCAN", "program": "dft", "known_error": "On compounds whose moments are Gd's in our tests, it told rightly whether a magnet has a net moment or is an antiferromagnet in 74 of 88, and gave a net moment to 14 of the 68 antiferromagnets. Its competing phases and elements may have used any of our builds. Put on one zero, their energies agreed within 0.13 meV per atom in nine of ten, but about one magnetic run in fifty ended in another state."}, "notes": ["The moments are spins alone, and a site's is that within a sphere whose radius is about 0.4 of its atom's shortest bond.", "The values with spin–orbit coupling rest on a further run, with no atom moved and the spins started along c. All the others leave it out.", "r²SCAN can choose the wrong magnetic order in a metal."], "caution": "Some of these results are doubtful; see the notes after them.", "values": {"magnetic_order": "ferromagnetic", "kind_of_order_is_decided_in_this_method": true, "net_moment_μB_per_formula_unit": 21.43, "magnetisation_T": 1.37, "site_moments_μB": {"Gd": 7.07, "Os": -0.11, "Ge": -0.07}, "spin_polarisation_at_fermi_level_percent": -15, "with_spin_orbit": {"sizes_of_spin_moments_μB": {"Gd": 7.04}, "net_spin_moment_μB_per_formula_unit": 21.3}, "without_it_on_the_same_k_points": {"sizes_of_spin_moments_μB": {"Gd": 7.07}, "net_spin_moment_μB_per_formula_unit": 21.39}, "list_of_orders": [{"order": "parallel spins", "energy_meV_per_magnetic_atom": 0}, {"order": "spins opposed in 1/3 of the Gd–Gd pairs at 3.65 Å, none at 4.28 Å and 2/3 at 5.04 Å", "energy_meV_per_magnetic_atom": 4.1}, {"order": "spins opposed in 2/3 of the Gd–Gd pairs at 3.65 Å, none at 4.28 Å and none at 5.04 Å", "energy_meV_per_magnetic_atom": 6.2}, {"order": "spins opposed in 2/3 of the Gd–Gd pairs at 3.65 Å, none at 4.28 Å and 2/3 at 5.04 Å", "energy_meV_per_magnetic_atom": 8.1}]}, "structure": {"cell": {"a": 7.01, "c": 4.279}, "sites": [["Gd", "3f", 0.4154, 0, 0], ["Os", "1a", 0, 0, 0], ["Al", "3g", 0.7771, 0, 0.5], ["Ge", "2d", "1/3", "2/3", 0.5]], "relaxed_in": "r²SCAN", "starting_structure": "a calculated one from the Open Quantum Materials Database"}, "ground_state": {"method": "r²SCAN", "program": "dft", "energy_above_hull_meV_per_atom": 0}, "notes_on_the_results": {"notes": ["By their coarse meshes of k-points, the list's energies can be several meV off.", "The polarisation is averaged over about 0.1 eV, and is negative since it favours the minority spin.", "This is the lowest state found from nine collinear starts. The list's distances and energies, per Gd, are from rougher runs with fewer k-points, on the structure relaxed from parallel spins. With the two compared states relaxed and with the full k-points, the best other state lies 5.8 meV per Gd higher. The list leaves out further states, from +9.1 up."]}}